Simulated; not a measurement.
{"fragment": "CH2CHCC", "formula": "C4H3", "face": "Al₃Ta(110)", "about": "Part of a network of reactions for the thermal atomic layer deposition of Al3Ta on itself. The slab was cut from the crystal at rev-vdW-DF2's lattice (a = 3.846, c = 8.550 Å), and is 8.1 Å thick, with its lowest 57% of atoms held and Al outermost. In rev-vdW-DF2 it had the lowest surface energy of 23 endings of 9 low-index faces that aren't polar, each in its smallest cell, at chemical potentials midway between those of the film's equilibria with its two neighbouring solids. In rev-vdW-DF2's tests of this slab with Cl, CO and an adatom, a finer k-mesh than the energies' moved an energy of adsorption by up to 0.01 eV (0.7%), a wider cell (where the site was the same) by 0.01 eV (0.6%), and more held layers by 0.04 eV (2.3%), where the percentages are of those energies' mean size.", "method": "Plane-wave PAW DFT. rev-vdW-DF2 made the structures and vibrations, from starts that learned potentials proposed, and r²SCAN+rVV10, optB88-vdW and RPBE are single points on those structures. optB88-vdW is close kin to rev-vdW-DF2, so their agreement shows little, and RPBE has no dispersion, so it binds large fragments too weakly. A star marks what is adsorbed. Each fragment is alone in its cell on a clean face, where a film that grows is crowded and rough. Energies are electronic, with no zero-point energy unless they say so. The slab is Al66Ta18, with its lowest 48 atoms held, in a cell of 1.40 nm² by 25 Å, with a dipole correction. Its k-mesh is 2×2 shifted for structures and 3×3 for energies, which are extrapolated from a Gaussian smearing of 0.2 eV. Each energy had a search for lower electronic states. rev-vdW-DF2's also tested for a magnet, and the other methods have spin only where it found one. Free molecules and solids were relaxed in rev-vdW-DF2 too, in cells and meshes of their own, and each method has one cutoff for them and the slab. Atoms count as bonded within 1.22 times the sum of their covalent radii plus 0.1 Å, and hollows of different stacking aren't told apart. Wavenumbers are with the slab held still, so by the reduced mass the stretch of a bond to one of its atoms is too low, by up to about half where that atom is much the lighter.", "search": "The learned potential PET-MAD relaxed 112 starts, which were made by docking it at random sites. It then tried 64 changes to the lowest. Another learned potential relaxed 144 more starts. DFT relaxed 5 of the proposed structures.", "known_errors": ["Against 9 binding energies of H, O and small molecules on Ru, Rh and Ir, derived from measurements, the mean absolute error was 0.33 eV (29% of the mean size) in rev-vdW-DF2, 0.49 (43%) in r²SCAN+rVV10, 0.33 (29%) in optB88-vdW and 0.29 (25%) in RPBE. In rev-vdW-DF2, all of them were too strong. RPBE's error is mostly that of NH₃ and two alkanes, which it binds too weakly or not at all. In rev-vdW-DF2, 7 differences between them of over 0.2 eV (0.61 on average) were 25% off, and 100% had the right sign. So rev-vdW-DF2 missed our pass mark (0.2 eV and 25%, with differences under 50% off and 85% right in sign). Trends between faces are barely tested. No measured case had a halogen, a precursor or a large ligand, or was on Mo or a compound.", "A random 75 early fragments were searched again, about three times as hard and from another seed. In rev-vdW-DF2 that found a state over 0.1 eV lower (3% of a mean formation energy) in 6 of them, by at most 0.8 eV. The larger ones among them had had about 50 to 65 starts on PET-MAD, where later ones have 112."], "formation_energy_eV": {"reaction": "4 CH4(g) → CH2CHCC* + 6.5 H2(g)", "rev-vdW-DF2": 5.02, "r²SCAN+rVV10": 5.66, "optB88-vdW": 4.94, "RPBE": 6.19, "range": "1.25 eV, 23% of their mean size (0.72 eV without RPBE)", "signs": "agree"}, "in_rev-vdW-DF2": {"bonded": "C to 2 Al and 1 Ta; C to 1 Al and 1 Ta; C to 1 Al (×2)", "bonds_to_the_slab_Å": {"C1–Al(s)": [1.95, 2.0], "C1–Ta(s)": [2.43], "C2–Ta(s)": [2.31], "C2–Al(s)": [2.43], "C3–Al(s)": [2.16], "C5–Al(s)": [2.02]}, "own_bonds_Å": {"C1–C2": 1.35, "C2–C3": 1.42, "C3–H4": 1.1, "C3–C5": 1.52, "C5–H6": 1.11, "C5–H7": 1.1}, "bader_charge_e": -2.91, "bader_charges_e": {"C1": -1.44, "C2": -0.47, "C3": -0.38, "H4": 0.02, "C5": -0.62, "H6": -0.0, "H7": -0.01}, "work_function_eV": {"clean": 4.01, "with_it": 4.13}, "d_band_centre_of_the_bonded_atoms_when_clean_eV": 0.47, "largest_move_of_a_slab_atom_Å": 0.22, "poses_and_their_eV_above_it_on_the_structures_mesh": [["C to 2 Al and 1 Ta; C to 1 Al and 1 Ta; C to 1 Al (×2)", 0.0], ["C to 2 Al and 1 Ta; C to 1 Ta; C to 2 Al", 0.11], ["C to 2 Al and 1 Ta; C to 2 Al", 0.55]], "structure_Å": "C1 0.00 0.00 0.91; C2 -0.02 -1.34 1.08; C3 -0.37 -2.40 1.95; H4 -0.84 -2.12 2.91; C5 0.64 -3.54 1.97; H6 1.44 -3.32 2.70; H7 0.23 -4.53 2.22; Ta(s) 0.12 -1.16 -1.22; Al(s) -1.41 1.06 0.09; Al(s) 1.53 0.99 0.09; Al(s) -1.32 -3.19 0.17; Al(s) 1.54 -3.40 0.16"}, "run_times": ["a search for a fragment's poses with the learned potential PET-MAD (91 atoms): 527 s on 16 vCPUs (AMD EPYC).", "relaxations with a learned potential, and not DFT (91 atoms): 22 s on one shared H100.", "rev-vdW-DF2 relaxation of a slab, 6 runs (84 to 91 atoms): 35 to 190 s each on 16 vCPUs (AMD EPYC, Intel Xeon).", "rev-vdW-DF2 single point on a slab, with a search for lower electronic states, 3 runs (84 to 91 atoms): 18 to 332 s each on 16 vCPUs (AMD EPYC).", "r²SCAN+rVV10 single point on a slab, with a search for lower electronic states, 2 runs (84 to 91 atoms): 126 to 215 s each on 16 vCPUs (AMD EPYC, Intel Xeon).", "optB88-vdW single point on a slab, with a search for lower electronic states, 2 runs (84 to 91 atoms): 29 to 84 s each on 16 vCPUs (AMD EPYC, Intel Xeon).", "RPBE single point on a slab, with a search for lower electronic states, 2 runs (84 to 91 atoms): 28 to 39 s each on 16 vCPUs (AMD EPYC).", "rev-vdW-DF2 force constants of an adsorbate by finite differences in the DFT code, 2 runs (91 atoms): 280 to 437 s each on 16 vCPUs (AMD EPYC)."]}